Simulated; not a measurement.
{"formula": "VTe2", "space_group": "C2/m", "property": "vacancy", "of": {"defect": "V vacancy", "charge": 0}, "method": {"name": "r²SCAN+rVV10 supercell, relaxed in a fixed cell", "program": "dft", "known_error": "In 25 pure metals the vacancy's energy was 0.3 eV from the measured one on average and up to 1.1 eV off; no alloy or metallic compound was checked, and of magnetic compounds only two oxides, whose O vacancies were 0.3 and 0.9 eV too high."}, "notes": ["It is in a ferromagnetic supercell of 48 atoms that repeats every 11.8 Å.", "In the compound the chemical potential of V is at most its element's, and wherever it is lower, the vacancy costs less by as much.", "The values leave out spin–orbit coupling.", "The remaining notes are on the crystal's structure and ground state.", "r²SCAN+rVV10 can give a metal moments that are too large, or that the real one lacks, and can choose the wrong order.", "r²SCAN's large moments on V made several metals' volumes over 5% too large in our tests."], "caution": "Some of these results are doubtful; see the notes after them.", "structure": {"cell": {"a": 6.256, "b": 3.823, "c": 6.493, "beta": 90.73}, "sites": [["V", "2a", 0, 0, 0], ["Te", "4i", 0.3335, 0, 0.7443]], "relaxed_in": "r²SCAN+rVV10", "starting_structure": "a calculated one from the Materials Project"}, "values": {"formation_energy_with_its_atom_put_in_its_element_eV": 2.16, "the_same_with_no_atom_moved_eV": 3.06, "element_as": "bcc V (space group Im-3m)", "change_of_net_moment_muB": -1.4}, "ground_state": {"method": "r²SCAN+rVV10", "program": "dft", "energy_above_hull_meV_per_atom": 99, "magnetic_order": "ferromagnetic", "kind_of_order_is_decided_in_this_method": false}, "notes_on_the_results": {"notes": ["Relaxing moves the nearest atoms: 6 Te by between 0.36 Å inwards and 0.15 Å outwards. The distances that shorten by 0.4 Å or more, to under 3.6 Å, are 2 Te–Te from 3.90 to 2.85 Å and 2 V–V from 3.82 to 3.39 Å.", "A learned potential (PET-OMat) finds the crystal itself ready to distort, which may be its own error, so DFT started from the undistorted crystal. Other minima weren't looked for, and one may be lower.", "The remaining notes are on the crystal's structure and ground state.", "The crystal's relaxation began in space group P-3m1 with 3 atoms in the primitive cell, and didn't keep that symmetry.", "The crystal lies 99 meV per atom above another structure of this formula, one built by analogy with a form of MnTe₂, in space group Pa-3.", "The magnetic order is undecided, since the lowest states are too close to rank with confidence."]}, "run_times": {"this_property": ["The learned potential PET-OMat, relaxations of a supercell with a vacancy (47 atoms, 1 defect position): 45 s on 16 vCPUs (AMD EPYC).", "r²SCAN+rVV10 relaxation in a fixed cell, 2 runs (16 k-points, spin-polarised): 3.1 min (48 atoms, 8 steps) and 5.8 min (47 atoms, 19 steps) on 16 vCPUs (AMD EPYC).", "r²SCAN+rVV10 single point, 3 runs (spin-polarised): from 15 s (3 atoms, 2,000 k-points) to 3.5 min (47 atoms, 5×5×5 k-mesh) on 16 vCPUs (AMD EPYC), summing to 4.5 min.", "r²SCAN+rVV10 single point (3 atoms, 256 k-points, spin-polarised): 7 s on 4 vCPUs (AMD EPYC).", "Together these used 3.8 vCPU-hours.", "Its runs, timed or not, include those on the perfect crystal, but not any shared ones behind its element's energy."]}}